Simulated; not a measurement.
{"formula": "TlCeMo2O8", "space_group": "P-3m1", "property": "magnetic ground state among collinear orders", "method": {"name": "r²SCAN+U (U = 1 eV on Ce and 2.7 eV on Mo)", "program": "dft", "known_error": "On oxides and halides of Ce and uranium we have tested it on only two measured magnets, which are too few to give its error."}, "notes": ["The moments are spins alone, and a site's is that within a sphere whose radius is about 0.4 of its atom's shortest bond.", "The values with spin–orbit coupling rest on a further run, with no atom moved and the spins started along c. All the others leave it out. A small change in Ce's spin doesn't show that the coupling matters little.", "The electrons with a U may settle in several states, and this is the lowest that a search found in this cell. The moment on Ce is the spin alone, without the orbital moment, which opposes the spin and is usually larger.", "In our tests on UO₂, CeO₂ and CeF₃, the gap in r²SCAN+U was about 1 to 3 eV too narrow (against the measured gaps in Chen and Kaltsoyannis, J. Phys. Chem. C 126, 11426, 2022; Lukens et al., Chemical Science, 2023; and Itoh et al., Journal of Luminescence, 2009)."], "caution": "Some of these results are doubtful; see the notes after them.", "structure": {"cell": {"a": 6.095, "c": 7.675}, "sites": [["Tl", "1a", 0, 0, 0], ["Ce", "1b", 0, 0, 0.5], ["Mo", "2d", "1/3", "2/3", 0.2269], ["O", "2d", "1/3", "2/3", 0.0028], ["O", "6i", 0.1738, 0.8262, 0.3038]], "relaxed_in": "r²SCAN+U (U = 1 eV on Ce and 2.7 eV on Mo)", "starting_structure": "a calculated one from the Alexandria database"}, "values": {"magnetic_order": "ferromagnetic", "kind_of_order_is_decided_in_this_method": false, "net_moment_μB_per_formula_unit": 1.0, "magnetisation_T": 0.047, "site_moments_μB": {"Ce": 0.95}, "with_spin_orbit": {"sizes_of_spin_moments_μB": {"Ce": 0.94}, "net_spin_moment_μB_per_formula_unit": 0.99}, "without_it_on_the_same_k_points": {"sizes_of_spin_moments_μB": {"Ce": 0.95}, "net_spin_moment_μB_per_formula_unit": 1.0}}, "ground_state": {"method": "r²SCAN+U", "program": "dft", "energy_above_hull_meV_per_atom": 44}, "notes_on_the_results": {"notes": ["The lowest orders that were compared lie within 1 meV per magnetic atom of each other, so in this method the crystal would order only below about 10 K, if at all, unless other pairs of spins couple more strongly.", "The crystal lies 44 meV per atom above another structure of this formula, one from the Materials Project in space group Pbcn.", "The magnetic order is undecided, since the lowest states are too close to rank with confidence. One of them has opposed spins and no net moment, and the values are for another.", "This is the lowest state found from five collinear starts. With the full k-points, and relaxed only where that promised a gain, the best other state, in which the share of Ce–Ce pairs that are opposed is 2/3 at 6.10 Å and all at 7.67 Å, lies within 0.1 meV per Ce of it."]}}